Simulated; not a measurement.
{"formula": "Ni2GeO4", "space_group": "Fd-3m", "property": "Raman spectrum", "method": {"name": "harmonic modes at Γ, from force constants by displacements in r²SCAN+U, and Raman tensors by perturbation theory in PBEsol, with Placzek's formula for a powder's areas at 532 nm and 300 K, off resonance", "program": "The DFT code, with our own scripts for the modes, their symmetries and their areas", "known_error": "In our tests on 11 magnets with a gap, ten of them with a U, half of 62 measured Raman lines were met within 1.2%, and nine in ten within 3.8%."}, "notes": ["Strongest means of largest area. Widths aren't calculated, and a narrow line may stand taller.", "At third order the DFT code takes a magnet only in a GGA without a U, whose gap is usually far too narrow, and the response may then be several times too large. So the lines' areas, the permittivity and any longitudinal frequency are unsettled, and nothing that rests on them counts as a value.", "The magnetic order has less symmetry than the atoms, and the modes are averaged over its domains, so any splitting that it causes is left out.", "Scattering by magnons is left out.", "The remaining notes are on the crystal's structure and ground state.", "In our tests on oxides of divalent Mn or Ni, the gap in r²SCAN with a U was mostly too narrow, by up to 1.8 eV.", "r²SCAN+U can choose the wrong magnetic order, or give one to a crystal that really has none."], "caution": "Some of these results are doubtful; see the notes after them.", "values": {"lines_allowed_by_symmetry": 5, "strongest_line_cm-1": null, "strongest_line_percent_of_area": null, "strongest_line_efficiency_1e-9_per_cm_per_sr": null, "total_efficiency_1e-9_per_cm_per_sr": null, "lines": [{"frequency_cm-1": 209, "symmetry": "T2g", "area_percent_of_strongest": null, "kinetic_energy_and_motion": "Ge 76%, O 24%; shifts GeO₄ groups"}, {"frequency_cm-1": 344, "symmetry": "Eg", "area_percent_of_strongest": null, "kinetic_energy_and_motion": "O 100%; bends GeO₄ groups"}, {"frequency_cm-1": 505, "symmetry": "T2g", "area_percent_of_strongest": null, "kinetic_energy_and_motion": "O 90%; bends GeO₄ groups"}, {"frequency_cm-1": 665, "symmetry": "T2g", "area_percent_of_strongest": null, "kinetic_energy_and_motion": "O 86%; stretches Ge–O antisymmetrically"}, {"frequency_cm-1": 755, "symmetry": "A1g", "area_percent_of_strongest": null, "kinetic_energy_and_motion": "O 100%; stretches Ge–O symmetrically"}], "optical_modes_by_where_symmetry_allows_them": {"Raman": "A1g + Eg + 3T2g", "infrared": "4T1u", "neither Raman nor infrared": "2A2u + 2Eu + T1g + 2T2u"}, "mean_electronic_permittivity_in_PBEsol": null}, "structure": {"origin_choice": 2, "cell": {"a": 8.239}, "sites": [["Ni", "16c", 0, 0, 0], ["Ge", "8b", 0.375, 0.375, 0.375], ["O", "32e", 0.2503, 0.2503, 0.2503]], "relaxed_in": "r²SCAN+U (U = 2.4 eV on Ni)", "starting_structure": "a calculated one from the Materials Project"}, "ground_state": {"method": "r²SCAN+U", "program": "dft", "energy_above_hull_meV_per_atom": 0, "magnetic_order": "antiferromagnetic"}, "notes_on_the_results": {"notes": ["By the unsettled areas, the line of largest area, at 755 cm⁻¹ and of symmetry A1g, has an efficiency of 6064 × 10⁻⁹ per cm and steradian, and 97% of the area of all the lines. Together, they have 6258 in the same unit.", "With a least direct gap of only 1.07 eV in PBEsol, the Raman strengths are rough, and in our test a gap of 1.2 eV gave ZnO the wrong strongest line. They grow fast as a gap narrows, so any error in the gap shows in them, and a laser of 2.33 eV that is near the real gap, or above it, gives other strengths, by resonance.", "A separate calculation of its harmonic spectrum, by frozen waves, found no imaginary mode at its own wavevectors.", "The remaining notes are on the crystal's structure and ground state.", "Learned potentials relaxed some other structures of this formula and put them higher, and DFT didn't calculate them, so one may still be lower."]}, "run_times": {"this_property": ["r²SCAN+U finite-difference Γ-point phonons with their ground state (28 atoms, 64 k-points, spin-polarised): 12 min on 16 vCPUs (AMD EPYC).", "PBEsol single point, 2 runs (28 atoms, spin-polarised): 23 s (36 k-points) and 1.8 min (150 k-points) on 4 vCPUs (AMD EPYC).", "PBEsol DFPT Raman tensors and χ⁽²⁾ with their ground state (28 atoms, 48 k-points, 144-point k-mesh for the field's response in a reduced basis, spin-polarised): 27 min on 16 vCPUs (AMD EPYC).", "PBEsol single point with band energies, 3 runs (28 atoms, 150 k-points, spin-polarised): from 30 s (bands at 12 k-points) to 97 s (bands at 66 k-points) on 16 vCPUs, summing to 2.9 min.", "Together these used 11 vCPU-hours."]}}